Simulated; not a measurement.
{"formula": "Cd3ZnO4", "space_group": "Cmmm", "property": "elastic stiffness", "method": {"name": "r²SCAN, from the stresses under strains of about 1% with the atoms relaxed, at 0 K", "program": "dft", "known_error": "In our tests of r²SCAN on semiconductors and insulators without moments, the bulk modulus was typically 6% from the measured one (167 crystals), and the shear modulus 4%, mostly too high (57). The strained cells have tetrahedra with Blöchl's correction."}, "notes": ["The constants are the independent ones, in Voigt's notation, with x along a and y in the plane of a and b.", "The first three moduli are a polycrystal's, as Hill's means of Reuss's and Voigt's bounds, and they give the sound speeds and the Debye temperature. The hydrostatic bulk modulus is a single crystal's, in the limit of zero pressure. The minimum conductivity is Cahill's estimate of what vibrations alone would carry in the same solid fully disordered, at high temperature, and isn't the crystal's.", "An elastically stable crystal can still have unstable vibrations.", "The remaining notes are on the crystal's structure and ground state.", "The gap of an oxide of Zn, Cd, In or tetravalent Sn in r²SCAN is often half the real one."], "caution": "The crystal's structure or ground state is in some doubt; see the notes after the results.", "values": {"bulk_modulus_GPa": 141, "shear_modulus_GPa": 51.0, "young_modulus_GPa": 137, "poisson_ratio": 0.34, "elastically_stable": true, "elastic_constants_GPa": {"C11": 211, "C12": 119, "C13": 90.6, "C22": 237, "C23": 116, "C33": 190, "C44": 59.1, "C55": 36.4, "C66": 60.6}, "density_g_per_cm3": 7.9, "hydrostatic_bulk_modulus_GPa": 140, "bulk_modulus_bounds_GPa": [140, 143], "shear_modulus_bounds_GPa": [50.0, 52.0], "universal_anisotropy_index": 0.23, "bulk_over_shear_modulus": 2.77, "young_moduli_along_x_y_z_GPa": [143, 142, 127], "linear_compressibilities_along_x_y_z_per_TPa": [2.6, 1.36, 3.2], "longitudinal_sound_speed_km_per_s": 5.15, "transverse_sound_speed_km_per_s": 2.54, "mean_sound_speed_km_per_s": 2.85, "debye_temperature_K": 368, "minimum_lattice_thermal_conductivity_W_per_m_K": 1.1}, "structure": {"cell": {"a": 6.528, "b": 9.164, "c": 3.277}, "sites": [["Cd", "2a", 0, 0, 0], ["Cd", "4f", 0.25, 0.25, 0.5], ["Zn", "2b", 0.5, 0, 0], ["O", "4h", 0.2558, 0, 0.5], ["O", "4i", 0, 0.272, 0]], "relaxed_in": "r²SCAN", "starting_structure": "a calculated one from the Alexandria database"}, "ground_state": {"method": "r²SCAN", "program": "dft", "energy_above_hull_meV_per_atom": 71, "magnetic_order": "none"}, "notes_on_the_results": {"notes": ["The remaining notes are on the crystal's structure and ground state.", "Another structure of this formula, one from Alexandria in space group Pmn2_1, lies 9 meV per atom below the crystal."]}, "run_times": {"this_property": ["r²SCAN relaxation in a fixed cell for the elastic constants, 7 runs (8 atoms, 3,024 k-points): from 16 s (3 steps) to 36 s (4 steps) on 16 vCPUs (AMD EPYC), summing to 3.3 min.", "r²SCAN single point for the elastic constants (8 atoms, 3,024 k-points): 11 s on 16 vCPUs (AMD EPYC).", "Together these used 55 vCPU-minutes."]}}